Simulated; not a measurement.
{"formula": "Mg4BiSbN", "space_group": "Cmcm", "property": "orbital make-up of the electronic states", "method": {"name": "r²SCAN, with Löwdin's projections of the states", "program": "our DFT code", "known_error": "In our tests on 61 crystals, our DFT code and VASP agreed within 0.05 eV on a centre and 1 point on a share nine times in ten, but another choice of orbitals often changes a share by 10 to 60% of itself, and typically moves a centre by 0.1 eV, or by 0.3 for an early metal's d and 0.7 for a metal's p."}, "notes": ["Our DFT code projects the states on free atoms' orbitals, made orthogonal by Löwdin's method, and our own script averages over energy, so counts and shares are approximate.", "A shell's centre is the mean energy of the middle 80% of its filled states, over all its element's atoms, and its marks are the means around their 10% and 90% points. Its count includes its share of the bonds, so a formally empty shell has one too.", "What a shell has below the lowest energy that is counted, as in the 2s bands of N, O and F, is left out, so its count can be short.", "Energies are from the Fermi level, and states are counted down to −12 eV, or −17 for Bi 6s and Sb 5s. A shell may have gaps between its marks, so its centre is a mean and needn't be a level. Weight in a distant band can pull a mark far out, and the centre too.", "Densities of states are of both spins, and are converged to about 5%, except beside narrow peaks and in dips. Those at the Fermi level are averaged over about 0.1 eV, so beside a steep edge they take in its tail.", "The rest of the states lies in shells that aren't named, such as most elements' outer s, or in no orbital, as between the atoms. Most metals' empty p shells aren't projected on, so their neighbours' counts and shares take in part of that weight.", "These states are calculated without spin–orbit coupling, which would split Bi 6p and Sb 5p."], "structure": {"cell": {"a": 6.132, "b": 14.767, "c": 6.131}, "sites": [["Mg", "4c", 0, 0.1028, 0.25], ["Mg", "4c", 0, 0.3931, 0.25], ["Mg", "8d", 0.25, 0.25, 0], ["Bi", "4c", 0, 0.5935, 0.25], ["Sb", "4c", 0, 0.9012, 0.25], ["N", "4c", 0, 0.2489, 0.25]], "relaxed_in": "r²SCAN", "starting_structure": "a calculated one from the Alexandria database"}, "values": {"filled_shells": {"Bi 6s": {"electrons_per_atom": 1.9, "centre_eV": -10.69, "lower_mark_eV": -11.1, "upper_mark_eV": -7.7}, "Bi 6p": {"electrons_per_atom": 4.6, "centre_eV": -2.01, "lower_mark_eV": -4.5, "upper_mark_eV": -0.4}, "Sb 5s": {"electrons_per_atom": 1.8, "centre_eV": -9.01, "lower_mark_eV": -9.4, "upper_mark_eV": -5.6}, "Sb 5p": {"electrons_per_atom": 4.6, "centre_eV": -2.06, "lower_mark_eV": -4.5, "upper_mark_eV": -0.4}, "N 2p": {"electrons_per_atom": 5.0, "centre_eV": -3.08, "lower_mark_eV": -4.7, "upper_mark_eV": -0.9}}, "states_at_the_fermi_level_per_eV_per_atom": 0.39, "mean_states_per_eV_per_atom_in_ranges_from_the_fermi_level": {"−1.5 to 0 eV": 0.53, "−0.3 to 0 eV": 0.36, "0 to 0.3 eV": 0.42, "0 to 1.5 eV": 0.097}, "shares_at_the_fermi_level_percent": {"Bi 6p": 45, "Sb 5p": 39, "N 2p": 9, "the rest": 7}, "states_at_the_fermi_level_per_eV_per_atom_of_its_element": {"Bi 6s": 0.007, "Bi 6p": 1.22, "Sb 5s": 0.009, "Sb 5p": 1.06, "N 2p": 0.25}}, "ground_state": {"method": "r²SCAN", "program": "our DFT code", "energy_above_hull_meV_per_atom": 90, "magnetic_order": "none"}, "notes_on_the_results": {"notes": ["Within 1.5 eV of the Fermi level the density of states, per eV and atom and averaged over about 0.1 eV, is highest (0.75) at −0.65 eV. It stays above half of that from −1.88 to −0.23 eV, which reaches beyond those 1.5 eV. Unaveraged, it is under 0.002, as in a gap or a very light band, from about +0.58 to +1.23 eV.", "The remaining notes are on the crystal's structure and ground state.", "Spin–orbit coupling takes the ground state's density of states at the Fermi level from 0.39 to 0.23 per eV per atom."]}, "run_times": {"this_property": ["Our DFT code, r²SCAN single point with density of states (14 atoms, 294 k-points, 1,584-point k-mesh for the density of states): 41 s on 16 vCPUs (AMD EPYC)."]}}